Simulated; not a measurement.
{"formula": "Rb3Ag2CrF9", "space_group": "P-3m1", "property": "magnetic ground state among collinear orders", "method": {"name": "r²SCAN+U (U = 1 eV on Cr)", "program": "dft", "known_error": "On oxides and halides with a U in our tests, it told rightly whether a magnet has a net moment or is an antiferromagnet in 158 of 184, missed measured ordered moments by 0.3 μB on average, and gave an order to 10 of 11 that really have none. Its competing phases and elements may have used any of our builds. Put on one zero, their energies agreed within 0.13 meV per atom in nine of ten, but about one magnetic run in fifty ended in another state."}, "notes": ["The moments are spins alone, and a site's is that within a sphere whose radius is about 0.4 of its atom's shortest bond.", "A label such as F1 counts that element's sites, in the structure's order."], "caution": "Some of these results are doubtful; see the notes after them.", "structure": {"cell": {"a": 6.102, "c": 7.501}, "sites": [["Rb", "1a", 0, 0, 0], ["Rb", "2d", "1/3", "2/3", 0.3168], ["Ag", "2d", "1/3", "2/3", 0.8216], ["Cr", "1b", 0, 0, 0.5], ["F", "3e", 0.5, 0, 0], ["F", "6i", 0.149, 0.851, 0.6465]], "relaxed_in": "r²SCAN+U (U = 1 eV on Cr)", "starting_structure": "a calculated one from the Alexandria database"}, "values": {"magnetic_order": "ferromagnetic", "kind_of_order_is_decided_in_this_method": true, "net_moment_μB_per_formula_unit": 4.0, "magnetisation_T": 0.19, "site_moments_μB": {"Ag": 0.3, "Cr": 2.43, "F1": 0.1}, "spin_polarisation_at_fermi_level_percent": -100, "whole_band_gap_of_the_insulating_spin_eV": 3.35, "list_of_orders": [{"order": "parallel spins", "energy_meV_per_magnetic_atom": 0}, {"order": "spins opposed in none of the Cr–Cr pairs at 6.10 Å and all at 7.50 Å", "energy_meV_per_magnetic_atom": 7.2}, {"order": "parallel spins on Cr with Ag opposed", "energy_meV_per_magnetic_atom": 14.0}, {"order": "spins opposed in 1/3 of the Cr–Cr pairs at 6.10 Å and half at 7.50 Å", "energy_meV_per_magnetic_atom": 41}]}, "ground_state": {"method": "r²SCAN+U", "program": "dft", "energy_above_hull_meV_per_atom": 17}, "notes_on_the_results": {"notes": ["By their coarse meshes of k-points, the list's energies can be several meV off.", "The polarisation is averaged over about 0.1 eV, and is negative since it favours the minority spin.", "The pairs that F bridges at over 140° are Ag–F–Cr at 4.27 Å (179°); and Ag–F–Ag at 4.42 Å (180°).", "This is the lowest state found from 16 collinear starts. The list's distances and energies, per Cr, are from rougher runs with fewer k-points, on the structure relaxed from parallel spins. With the full k-points, and relaxed only where that promised a gain, the best other state lies 9.2 meV per Cr higher. The list leaves out further states, from +67 up.", "The Cr ions lie on a symmetry axis and, by a rough count from the net moment, may have their d level partly filled. Uniform strains that split it led to no clearly lower state, but no run started from a Jahn–Teller distortion that alternates from ion to ion. So r²SCAN+U could have missed a gap that needs such a distortion, or an order of the orbitals or charges.", "The electrons with a U may settle in several states, and this is the lowest that a search found in this cell.", "The ground state's Fermi level lies about 0.2 eV below a gap of about 2.8 eV, with 1 hole between them for every 15 atoms. It is a half-metal, with its gap in the majority spin.", "The crystal comes out as a metal with its U, which suits insulators: a U favours moments, and an order of charges or orbitals that would open a gap can be missed."]}}